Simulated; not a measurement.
{"formula": "ZnInAsTe", "space_group": "R3m", "property": "point defect", "of": {"defect": "interstitial H"}, "method": {"name": "r²SCAN+rVV10 supercell at one k-point, searched from several starting structures in PBEsol, corrected for its size, and set against HSE06's band edges", "program": "VASP 6.6.1, with our DFT code for the band edges and the permittivity, and pydefect 0.10.1 for the correction", "known_error": "Hydrogen's levels were 0.07 eV from measured ones on average in eight semiconductors; formation energies were 0.5 eV off for Schottky and Frenkel pairs, nearly all in halides, and a like calculation of neutral oxygen vacancies was 0.8 eV off."}, "notes": ["Charges from +1 to −1 were calculated, in a supercell of 48 atoms whose images lie 11.4 Å apart. There, at one mean-value k-point, away from Γ, VASP relaxed eleven defect structures with PBEsol, and then, with r²SCAN+rVV10, the best at each charge that the defect held. A relaxation stops, often at its first step in the second functional, once it is predicted to gain under 4 meV more in the first or 8 meV in the second, and that gain is counted. One that runs out of steps may have up to 50 meV left. The size correction (after Kumagai and Oba) uses a static permittivity of 12.9.", "H₂ is taken as no richer than at 1000 K and 1 bar, and all else is at 0 K.", "The remaining notes are on the crystal's structure and ground state.", "Without spin–orbit coupling, a narrow gap in r²SCAN+rVV10 of a compound of Sb, Te, Hg or Tl can be too wide as well as too narrow.", "With spin–orbit coupling a gap in r²SCAN+rVV10 is usually too narrow, so it needn't be nearer the real one than the gap without."], "caution": "Some of these results are doubtful; see the notes after them.", "values": {"host_band_gap_eV": 1.01, "stable_charges": [1, -1], "further_charges_may_be_stable": true, "transition_levels": [{"charges": "+1/-1", "above_valence_band_eV": 0.93, "below_conduction_band_eV": 0.08}], "formation_energy_with_fermi_level_at_valence_band_top_eV": {"+1": 1.24, "-1": 3.1}, "formation_energy_with_fermi_level_in_mid_gap_eV": 1.75, "growth_for_these_energies": {"favours_the_defect": "most", "chemical_potentials_from_elements_at_0_K_eV": {"H": -0.71}, "in_equilibrium_with": ["H₂ gas at 1000 K and 1 bar"]}}, "structure": {"cell": {"a": 4.303, "c": 21.095}, "sites": [["Zn", "3a", 0, 0, 0], ["In", "3a", 0, 0, 0.4875], ["As", "3a", 0, 0, 0.1149], ["Te", "3a", 0, 0, 0.6227]], "relaxed_in": "r²SCAN+rVV10", "starting_structure": "a calculated one, made by putting other elements into a structure from the Materials Project or the Crystallography Open Database and relaxing it with the learned potential PET-OMat"}, "ground_state": {"method": "r²SCAN+rVV10", "program": "our DFT code", "energy_above_hull_meV_per_atom": 10, "magnetic_order": "none"}, "notes_on_the_results": {"notes": ["Aligned by the mean electrostatic potential, HSE06's valence-band top lies 0.20 eV below r²SCAN+rVV10's, and its conduction-band bottom 0.16 eV above r²SCAN+rVV10's, whose gap is 0.66 eV with the supercell's settings. These values leave out spin–orbit coupling, which narrows the ground state's gap by 0.19 eV. Unless it is said below, a deep level stays put while those edges move, so its depth changes by that edge's shift.", "The level (+1/−1) takes more than one electron at once, but there the charge 0 lies 0.08 eV higher by a hydrogen-like estimate, so near that a negative U isn't shown.", "At a charge of +1, it has 1 As at 1.55 Å. At a charge of −1, it has 2 In at 2.00 to 2.07 Å.", "The level (+1/−1) lies so near the conduction-band bottom that the charge −1 may not be stable. Only its likeliest places were calculated, so a lower one may have been missed. Only the nearest neighbours are listed, so longer bonds may be left out."]}, "run_times": {"this_property": ["Our DFT code, r²SCAN single point, 2 runs (4 atoms): 5 s (108 k-points) and 6 s (392 k-points) on 4 vCPUs.", "Our DFT code, r²SCAN single point with band energies, 5 runs (4 atoms, 196 k-points): from 7 s (bands at 4 k-points) to 19 s (bands at 150 k-points) on 4 vCPUs, summing to 52 s.", "Our DFT code, HSE06 single point with band energies (4 atoms, 196 k-points, bands at 2 k-points): 53 s on 16 vCPUs (AMD EPYC).", "Our DFT code, r²SCAN DFPT Γ-point phonons, permittivity and Born charges with their ground state (4 atoms, 392 k-points, further k-points of its own for the field's response): 73 s on 16 vCPUs (AMD EPYC).", "pydefect, finite-size charge corrections, 15 runs: 2 to 3 s each on 4 vCPUs (AMD EPYC), summing to 32 s.", "Its runs, timed or not, include those on the perfect crystal, and any on an element, but not those behind its hull of competing phases."]}}